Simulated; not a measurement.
{"formula": "Mg3Cu4P4", "space_group": "Immm", "property": "orbital make-up of the electronic states", "method": {"name": "r²SCAN, with Löwdin's projections of the states", "program": "our DFT code", "known_error": "In our tests on 61 crystals, our DFT code and VASP agreed within 0.05 eV on a centre and 1 point on a share nine times in ten, but another choice of orbitals often changes a share by 10 to 60% of itself, and typically moves a centre by 0.1 eV, or by 0.3 for an early metal's d and 0.7 for a metal's p."}, "notes": ["Our DFT code projects the states on free atoms' orbitals, made orthogonal by Löwdin's method, and our own script averages over energy, so counts and shares are approximate.", "A shell's centre is the mean energy of the middle 80% of its filled states, over all its element's atoms, and its marks are the means around their 10% and 90% points. Its count includes its share of the bonds, so a formally empty shell has one too.", "Energies are from the Fermi level, and states are counted down to −12 eV, or −17 for P 3p. A shell may have gaps between its marks, so its centre is a mean and needn't be a level. Weight in a distant band can pull a mark far out, and the centre too.", "Densities of states are of both spins, and are converged to about 5%, except beside narrow peaks and in dips. Those at the Fermi level are averaged over about 0.1 eV, so beside a steep edge they take in its tail.", "The rest of the states lies in shells that aren't named, such as most elements' outer s, or in no orbital, as between the atoms. Most metals' empty p shells aren't projected on, so their neighbours' counts and shares take in part of that weight."], "structure": {"cell": {"a": 3.846, "b": 6.632, "c": 12.56}, "sites": [["Mg", "2a", 0, 0, 0], ["Mg", "4j", 0.5, 0, 0.3767], ["Cu", "8l", 0, 0.2942, 0.3237], ["P", "4h", 0, 0.1901, 0.5], ["P", "4i", 0, 0, 0.2149]], "relaxed_in": "r²SCAN", "starting_structure": "a calculated one from the Alexandria database"}, "values": {"filled_shells": {"Cu 3d": {"electrons_per_atom": 9.7, "centre_eV": -3.81, "lower_mark_eV": -5.3, "upper_mark_eV": -2.4}, "P 3p": {"electrons_per_atom": 4.5, "centre_eV": -4.29, "lower_mark_eV": -7.1, "upper_mark_eV": -1.0}}, "states_at_the_fermi_level_per_eV_per_atom": 0.21, "mean_states_per_eV_per_atom_in_ranges_from_the_fermi_level": {"−1.5 to 0 eV": 0.3, "−0.3 to 0 eV": 0.22, "0 to 0.3 eV": 0.23, "0 to 1.5 eV": 0.19}, "shares_at_the_fermi_level_percent": {"P 3p": 63, "Cu 3d": 20, "the rest": 17}, "states_at_the_fermi_level_per_eV_per_atom_of_its_element": {"Cu 3d": 0.11, "P 3p": 0.36}}, "ground_state": {"method": "r²SCAN", "program": "our DFT code", "energy_above_hull_meV_per_atom": 91, "magnetic_order": "none"}, "notes_on_the_results": {"notes": ["Within 1.5 eV of the Fermi level the density of states, per eV and atom and averaged over about 0.1 eV, is highest (0.42) at the lower end of that range. Within 1.5 eV of the Fermi level it is lowest (0.099) at +0.60 eV."]}, "run_times": {"this_property": ["Our DFT code, r²SCAN single point with density of states (11 atoms, 10×10×10 k-mesh, 18×18×18 k-mesh for the density of states): 41 s on 16 vCPUs (AMD EPYC)."]}}